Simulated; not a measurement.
{"formula": "NaCr(CO3)(SO4)", "space_group": "P2_1", "property": "Bader charges", "method": {"name": "r²SCAN+U (U = 1 eV on Cr), with Bader's analysis of the density", "program": "our DFT code", "known_error": "In our tests on over 100 crystals, our DFT code's and VASP's mean charges of an element differed by 0.01 e in the median, and by about 0.3 e at most, in perchlorates, where our DFT code's match a calculation with all the electrons."}, "notes": ["Sites are numbered by element in the order of the structure's list, and are given only where an element's atoms differ by 0.05 e or more.", "A Bader charge is not an oxidation state: in a salt it's usually smaller, and in an alloy it also counts how the atoms share the space.", "Our own script averages the atoms' charges, and gives any maximum of the density on a bond between two like atoms of a non-metal or metalloid to those atoms.", "The remaining notes are on the crystal's structure and ground state.", "In our tests on oxides, the gap in r²SCAN with a U missed measured ones by 0.5 eV on average, and was about as often too wide as too narrow.", "r²SCAN+U can choose the wrong magnetic order, or give one to a crystal that really has none."], "values": {"mean_charges_e": {"Na": 0.91, "Cr": 1.95, "C": 2.33, "S": 4.14, "O": -1.33}, "charges_of_unlike_sites_e": {"O1": -1.41, "O2": -1.23, "O3": -1.39, "O4": -1.41, "O5": -1.4, "O6": -1.18, "O7": -1.31}, "mean_basin_volumes_Å3": {"Na": 9.9, "Cr": 8.1, "C": 3.2, "S": 3.4, "O": 15.7}}, "structure": {"cell": {"a": 4.878, "b": 6.294, "c": 9.047, "beta": 92.25}, "sites": [["Na", "2a", 0.0269, 0, 0.3972], ["Cr", "2a", 0.254, 0.6009, 0.1646], ["C", "2a", 0.4179, 0.5922, 0.4152], ["S", "2a", 0.2873, 0.103, 0.0768], ["O", "2a", 0.1167, 0.1043, 0.9408], ["O", "2a", 0.1533, 0.6113, 0.3748], ["O", "2a", 0.2298, 0.2854, 0.1733], ["O", "2a", 0.2291, 0.9162, 0.1701], ["O", "2a", 0.4212, 0.6012, 0.9633], ["O", "2a", 0.43, 0.0958, 0.6998], ["O", "2a", 0.4988, 0.5706, 0.5451]], "relaxed_in": "r²SCAN+U (U = 1 eV on Cr)", "starting_structure": "a calculated one from the Alexandria database"}, "ground_state": {"method": "r²SCAN+U", "program": "our DFT code", "energy_above_hull_meV_per_atom": 66, "magnetic_order": "antiferromagnetic"}, "notes_on_the_results": {"notes": ["The basins leave out 3% of the cell, where the density is under 0.001 electrons per bohr³."]}, "run_times": {"this_property": ["Our DFT code, r²SCAN+U single point with Bader charges (44 atoms, 64 k-points, spin-polarised): 2.1 min on 16 vCPUs (Intel Xeon)."]}}